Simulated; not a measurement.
{"formula": "FeCO3", "space_group": "R-3c", "property": "how the gap and the moments change with volume and pressure", "method": {"name": "a calculation under pressure, starting from the crystal as relaxed in revPBE+D3", "program": "our DFT code", "run_in": "revPBE+D3", "as_run": ["Our DFT code calculated the response to pressure, in revPBE+D3."], "in_general": "The crystal is held at 2% less and more volume, or 1% if its gap is narrow, with its shape and atoms relaxed, in the ground state's own method and magnetic order. The gap is that method's own, and not a hybrid's. No slope counts where the two sides differ widely, as when another band edge or spin state takes over. Our DFT code or VASP gives each cell's forces, stress, moments and levels. Our DFT code relaxes the atoms, and our own scripts do so for VASP, whose stress they correct for its cutoff. They also choose the cells and take differences."}, "caution": "Some of these results are doubtful; see the notes after them.", "values": {"gap's_slope_with_the_logarithm_of_the_volume_in_eV": 0.44, "gap's_slope_with_pressure_in_meV_per_GPa": -4.1, "least_direct_gap's_slope_with_the_logarithm_of_the_volume_in_eV": 0.42, "growth_of_the_moments_for_1%_more_volume_in_%": 0.11, "bulk_modulus_under_hydrostatic_pressure_in_GPa": 109}, "structure": {"cell": {"a": 4.712, "c": 15.241}, "sites": [["Fe", "6b", 0, 0, 0], ["C", "6a", 0, 0, 0.25], ["O", "18e", 0.2751, 0, 0.25]], "relaxed_in": "revPBE+D3", "starting_structure": "a measured one from the Crystallography Open Database"}, "notes_on_the_results": {"notes": ["Our DFT code calculated the response to pressure, in revPBE+D3.", "Under pressure: with 2% less and more volume (steps of 0.02 in ln V), and the shape and atoms relaxed, in the same magnetic order, the pressure changes by +2.28 and −2.07 GPa, which is a bulk modulus of 109 GPa. Each 1% of volume changes a by 0.19% and c by 0.60%.", "The revPBE+D3 gap changes by −9 meV when squeezed and by +9 meV when stretched, so dE/d ln V is 0.44 eV and dE/dP is −4.1 meV per GPa.", "The least direct gap changes by −9 meV when squeezed and by +8 meV when stretched, so its dE/d ln V is 0.42 eV and its dE/dP is −3.9 meV per GPa.", "The integral of the spin density's size, which is 0.77 μB per atom, changes by −0.23% when squeezed and by +0.21% when stretched, so d ln m/d ln V is 0.11."], "on_the_method": {"caveats": ["D3's coefficients change steeply with this crystal's size, which may have given it a false cell, energy, modulus or magnetic order."]}}, "run_times": {"this_calculation": ["Our DFT code, revPBE+D3 relaxation in a fixed cell, 7 runs (20 atoms, 200 k-points, spin-polarised): from 24 s (2 steps) to 10 min (6 steps) on 16 vCPUs, summing to 18 min.", "Our DFT code, revPBE+D3 relaxation in a fixed cell, with its SCF unconverged (20 atoms, 200 k-points, spin-polarised): 45 s on 16 vCPUs (AMD EPYC).", "Our DFT code, revPBE+D3 single point with band energies, 3 runs (20 atoms, 200 k-points, spin-polarised): from 25 s to 49 s (both of those: bands at 60 k-points) on 16 vCPUs, summing to 99 s.", "Together these used 5.3 vCPU-hours."]}}